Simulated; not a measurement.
{"material": "a (110) superlattice of rock-salt SrO and BaO, with 2 and 2 planes of cations in turn, stress-free", "wanted": "its energy against competing phases", "series": ["a (hkl) superlattice of rock-salt SrO and BaO, with 2 and 2 planes of cations in turn, stress-free: the layers' plane changes", "a (110) superlattice of rock-salt SrO and BaO, stress-free: the number of planes of each changes"], "method": "Plane-wave PAW DFT in VASP 6.6.1 (a patched build, r10), at 0 K and without spin, in a neutral periodic cell, Sr₄Ba₄O₈. It has a cutoff of 600 eV, mostly the GW potentials, a correction for Pulay stress, and 24 k-points, moved a quarter of a step off Γ. The learned potential PET-MAD searched for distortions from 34 shaken starts, and PBEsol relaxed its lowest minimum. Each functional relaxed the atoms and the lattice itself, and went on downhill wherever a vibration at Γ was unstable, alone or with a strain, whose stiffness was taken from the learned potential. So only distortions with this cell's period were tried. Each other phase has its own search and relaxations, in a cell and on a k-mesh of its own. HSE06's energies are for the r²SCAN+rVV10 structures, as PBEsol's on a fine k-mesh plus the hybrid's change from it on a coarse one.", "definitions": "A formula unit is that of the undoped host, SrO, with its share of any added or missing atoms. Energies have no zero-point or thermal part, and no surfaces. A cell's framework is the bonds of the cations on Sr's sites, up to 1.3 times each one's mean length. The cell counts as its phase while it keeps most of the ideal framework's bonds, gains few others, and keeps roughly its shape, so it may be tilted, distorted, or rebuilt around a dopant. Coordinations are Hoppe's effective ones. Other compounds of these elements, which weren't tried, may lie lower.", "known_errors": ["Against measurements, where the first method is judged by marks that were set beforehand.", "Whether (Be,Mg)O films grow as rock salt or as wurtzite, in r²SCAN+rVV10, PBEsol, the LDA and HSE06: it's right in 2, 2, 2 and 2 of 2 (mark 100%). That passes.", "No superlattice has a check against measurements.", "No energy of splitting has a check against measurements.", "In four cases, finer k-meshes moved these energies by up to 1.5 meV per formula unit (6% of that difference), and HSE06's by up to 4 meV (1% of that one).", "The learned potential slightly favours polar forms. Of the first 135 cells that were searched again from another seed, two ended lower, by 1 and 4 meV per formula unit. "], "a_formula_unit_could_split_into": {"rock-salt SrO": 0.5, "rock-salt BaO": 0.5}, "its energy over the compounds into which it could split, in meV per formula unit": {"r²SCAN+rVV10": 44.4, "PBEsol": 39.0, "LDA": 41.6, "HSE06": 44.4, "methods_agree_on_the_sign": "yes"}, "each_phase_in_r²SCAN+rVV10": {"rock-salt": {"space_group": "Pmmn", "a_b_c_A": [5.334, 5.334, 5.338], "volume_per_formula_unit_A3": 37.96, "mean_bond_A_and_coordination": {"Sr": [2.607, 5.9], "Ba": [2.719, 5.9]}, "framework's_bonds": {"ideal": 48, "lost": 0, "new": 0}, "largest_shift_from_an_ideal_site_A": 0.15, "HSE06_gap_eV": 3.64}, "rock-salt SrO": {"space_group": "Fm-3m", "a_b_c_A": [5.142, 5.142, 5.142], "volume_per_formula_unit_A3": 33.99, "mean_bond_A_and_coordination": {"Sr": [2.571, 6.0]}, "framework's_bonds": {"ideal": 48, "lost": 0, "new": 0}, "largest_shift_from_an_ideal_site_A": 0.0, "HSE06_gap_eV": 4.81}, "rock-salt BaO": {"space_group": "Fm-3m", "a_b_c_A": [5.521, 5.521, 5.521], "volume_per_formula_unit_A3": 42.08, "mean_bond_A_and_coordination": {"Ba": [2.761, 6.0]}, "framework's_bonds": {"ideal": 48, "lost": 0, "new": 0}, "largest_shift_from_an_ideal_site_A": 0.0, "HSE06_gap_eV": 3.31}}, "run_times": ["a search with the learned potential PET-MAD, 3 runs (16 atoms): 40 to 47 s each on 16 vCPUs (AMD EPYC).", "PBEsol relaxation in VASP, 6 runs (16 atoms): 122 to 214 s each on 16 vCPUs (AMD EPYC).", "PBEsol forces on displaced atoms in VASP, 3 runs (16 atoms): 356 to 884 s each on 16 vCPUs (AMD EPYC).", "r²SCAN+rVV10 relaxation in VASP, 3 runs (16 atoms): 925 to 1,218 s each on 16 vCPUs (AMD EPYC).", "PBEsol permittivity and Born charges by perturbation theory in VASP, 4 runs (16 atoms): 752 to 1,070 s each on 16 vCPUs (AMD EPYC).", "r²SCAN+rVV10 forces on displaced atoms in VASP, 5 runs (16 atoms): 663 to 1,448 s each on 16 vCPUs (AMD EPYC).", "r²SCAN+rVV10 relaxation under constant forces in VASP (16 atoms): 990 s on 16 vCPUs (AMD EPYC).", "r²SCAN+rVV10 levels on a fine mesh in VASP (16 atoms): 416 s on 16 vCPUs (Intel Xeon).", "PBEsol relaxation under constant forces in VASP (16 atoms): 261 s on 16 vCPUs (AMD EPYC).", "PBEsol levels on a fine mesh in VASP, 4 runs (16 atoms): 141 to 211 s each on 16 vCPUs (AMD EPYC, Intel Xeon).", "LDA relaxation in VASP, 4 runs (16 atoms): 287 to 1,206 s each on 16 vCPUs (AMD EPYC).", "LDA forces on displaced atoms in VASP, 3 runs (16 atoms): 158 to 877 s each on 16 vCPUs (AMD EPYC, Intel Xeon).", "LDA permittivity and Born charges by perturbation theory in VASP (16 atoms): 734 s on 16 vCPUs (AMD EPYC).", "LDA relaxation under constant forces in VASP (16 atoms): 313 s on 16 vCPUs (AMD EPYC).", "LDA levels on a fine mesh in VASP (16 atoms): 137 s on 16 vCPUs (Intel Xeon).", "HSE06 single point in VASP, 3 runs (16 atoms): 338 to 448 s each on 32 vCPUs (AMD EPYC).", "dielectric-dependent hybrid single point in VASP (16 atoms): 405 s on 32 vCPUs (AMD EPYC)."]}